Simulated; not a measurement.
{"formula": "ZnS", "space_group": "R3m", "property": "band gap", "method": {"name": "HSE06, without phonons or spin–orbit coupling, but for the values that name the coupling", "program": "dft", "known_error": "In our tests on 150 semiconductors to which it gave 1 to 4 eV, HSE06 missed the measured gap by 0.3 eV on average, and was up to about 1 eV too narrow in ionic ones."}, "values": {"band_gap_eV": 3.39, "gap_type": "direct", "valence_top_at": "Γ", "conduction_bottom_at": "Γ", "least_direct_gap_eV": 3.39, "band_gap_with_spin_orbit_eV": 3.37}, "measured": ["Measured on ZnS (sphalerite, F-43m): band gap 3.6 eV (at Γ).", "Measured on ZnS (β, F-43m): band gap 3.66 eV.", "Measured on ZnS (β, zincblende, F-43m): band gap 3.84 eV.", "Measured on ZnS (F-43m): band gap 3.7 eV (295 K, optical transmission).", "Measured on ZnS (cubic, F-43m): band gap 3.68 eV (298 K).", "Measured on ZnS (β, F-43m): band gap 3.6 eV (0 K)."], "structure": {"cell": {"a": 3.81, "c": 168.164}, "sites": [["Zn", "3a", 0, 0, 0], ["Zn", "3a", 0, 0, 0.0371], ["Zn", "3a", 0, 0, 0.0741], ["Zn", "3a", 0, 0, 0.1297], ["Zn", "3a", 0, 0, 0.1852], ["Zn", "3a", 0, 0, 0.2408], ["Zn", "3a", 0, 0, 0.2963], ["Zn", "3a", 0, 0, 0.3519], ["Zn", "3a", 0, 0, 0.426], ["Zn", "3a", 0, 0, 0.4815], ["Zn", "3a", 0, 0, 0.5556], ["Zn", "3a", 0, 0, 0.5926], ["Zn", "3a", 0, 0, 0.6482], ["Zn", "3a", 0, 0, 0.7223], ["Zn", "3a", 0, 0, 0.7778], ["Zn", "3a", 0, 0, 0.8333], ["Zn", "3a", 0, 0, 0.8704], ["Zn", "3a", 0, 0, 0.9445], ["S", "3a", 0, 0, 0.0139], ["S", "3a", 0, 0, 0.0509], ["S", "3a", 0, 0, 0.088], ["S", "3a", 0, 0, 0.1435], ["S", "3a", 0, 0, 0.1991], ["S", "3a", 0, 0, 0.2547], ["S", "3a", 0, 0, 0.3102], ["S", "3a", 0, 0, 0.3658], ["S", "3a", 0, 0, 0.4398], ["S", "3a", 0, 0, 0.4954], ["S", "3a", 0, 0, 0.5694], ["S", "3a", 0, 0, 0.6065], ["S", "3a", 0, 0, 0.662], ["S", "3a", 0, 0, 0.7362], ["S", "3a", 0, 0, 0.7917], ["S", "3a", 0, 0, 0.8472], ["S", "3a", 0, 0, 0.8843], ["S", "3a", 0, 0, 0.9584]], "relaxed_in": "r²SCAN", "starting_structure": "a calculated one from the Materials Project"}, "ground_state": {"method": "r²SCAN", "program": "dft", "energy_above_hull_meV_per_atom": 0, "band_gap_eV": 2.72, "magnetic_order": "none"}, "notes_on_the_results": {"notes": ["The gap with spin–orbit coupling is HSE06's, less the 0.02 eV that the coupling takes from the gap in r²SCAN on this structure."]}, "run_times": {"this_property": ["HSE06 single point with band energies (36 atoms, 49 k-points, bands at 1 k-point): 3.8 min on 32 vCPUs (Intel Xeon).", "r²SCAN+SOC single point with band energies (36 atoms, 49 k-points, with a search for the band edges over many further k-points): 4.6 min on 16 vCPUs (Intel Xeon).", "Together these used 3.3 vCPU-hours.", "Of these, the runs added for a study of the band edges with spin–orbit coupling (methods run: r²SCAN+SOC) used 74 vCPU-minutes.", "A calculation may also rest on runs that weren't added for it."]}}